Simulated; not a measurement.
{"material": "amorphous Si₇₅Al₂₅ oxynitride with 73% N", "nominal_atomic_percent": {"Al": 10.53, "N": 42.25, "O": 15.62, "Si": 31.6}, "how_its_cells_were_made": "The learned potential PET-MAD-S 1.6 cooled 6 melts of about 102 atoms (starting temperature 3700 to 4300 K) at 82 to 94 K/ps, with its pressure corrected to DFT's, to 45% of their starting temperature, and then to 300 K in a few ps. VASP, in r²SCAN+rVV10 without spin, then relaxed each glass's atoms and volume at 0 K. Springs kept the hot anions from pairing. So fast a quench leaves more disorder than a real glass has, and the composition may really crystallise or unmix.", "cell": "Number 4 of 6. One cell's values scatter about the glass's.", "atoms_in_the_cell": {"Al": 11, "N": 43, "O": 16, "Si": 32}, "structure": {"method": "A learned potential's quench, last relaxed in r²SCAN+rVV10 by our DFT code.", "cubic_cell_side_angstrom": 10.569, "positions_angstrom": {"Al": [[4.34, 5.54, 3.77], [7.66, 6.11, 0.89], [7.95, 5.62, 4.12], [2.6, 10.43, 5.25], [10.4, 6.21, 2.19], [9.89, 1.66, 8.27], [9.34, 3.32, 2.29], [6.43, 4.98, 6.39], [5.96, 2.51, 7.33], [1.81, 1.79, 0.1], [1.3, 6.31, 7.96]], "N": [[1.27, 3.62, 3.05], [8.52, 10.0, 0.86], [4.79, 3.93, 7.06], [6.93, 2.64, 8.87], [2.17, 2.58, 6.7], [0.6, 7.38, 1.04], [1.9, 3.69, 0.24], [3.39, 0.13, 6.93], [5.83, 6.22, 7.75], [0.79, 6.26, 3.78], [5.93, 8.72, 1.12], [6.11, 0.6, 7.47], [2.99, 4.86, 5.03], [10.13, 8.83, 9.33], [3.01, 2.05, 9.23], [3.83, 4.55, 2.18], [4.31, 7.36, 3.17], [9.72, 2.22, 6.48], [2.04, 9.41, 10.25], [4.54, 9.17, 9.03], [8.39, 3.63, 3.9], [7.01, 3.02, 5.94], [3.49, 7.55, 0.48], [2.69, 4.91, 7.99], [5.87, 6.05, 1.2], [7.11, 8.73, 9.19], [6.37, 0.42, 2.29], [10.56, 5.93, 9.27], [0.3, 6.89, 6.43], [1.3, 1.19, 4.63], [6.0, 3.28, 0.88], [8.6, 0.45, 8.9], [5.89, 8.8, 6.67], [4.01, 10.3, 3.98], [2.32, 8.55, 5.0], [6.11, 5.11, 4.46], [8.44, 5.06, 6.19], [8.11, 4.77, 10.27], [4.35, 4.66, 9.86], [0.89, 0.58, 8.13], [5.64, 2.39, 3.43], [0.26, 0.77, 0.11], [8.21, 2.25, 1.09]], "O": [[2.49, 7.53, 8.34], [8.37, 9.68, 5.82], [10.14, 4.57, 1.21], [8.25, 7.35, 7.48], [8.57, 6.1, 2.53], [10.33, 8.73, 4.31], [6.12, 0.41, 10.18], [6.42, 0.39, 4.92], [8.47, 7.17, 4.98], [10.18, 1.64, 2.45], [10.05, 3.16, 9.26], [8.69, 7.32, 0.22], [7.79, 8.94, 3.27], [0.43, 3.96, 5.34], [2.28, 9.07, 2.42], [2.34, 1.78, 1.89]], "Si": [[8.75, 8.75, 4.54], [0.73, 2.37, 5.81], [9.2, 6.55, 6.46], [3.17, 8.34, 9.53], [0.89, 7.63, 4.92], [0.69, 10.11, 9.49], [2.91, 3.78, 9.47], [1.18, 1.86, 3.11], [7.02, 0.96, 8.93], [8.6, 9.46, 9.69], [9.42, 0.9, 1.0], [4.87, 7.4, 1.53], [7.21, 9.6, 1.89], [6.85, 10.13, 6.19], [10.2, 7.35, 10.2], [3.12, 4.01, 6.51], [4.98, 4.65, 0.9], [4.55, 5.23, 8.28], [9.81, 4.57, 10.0], [8.72, 3.39, 5.75], [5.83, 9.36, 10.12], [2.0, 8.31, 1.05], [1.42, 4.79, 4.32], [7.34, 3.31, 10.36], [2.43, 1.27, 7.82], [4.76, 9.9, 7.5], [3.36, 8.71, 3.64], [6.6, 3.41, 4.32], [6.7, 7.73, 7.83], [6.51, 2.05, 1.9], [5.4, 0.63, 3.7], [2.45, 3.69, 1.81]]}}, "density": {"method": "The volume that VASP's r²SCAN+rVV10 gave after the learned potential's quench.", "known_error": "It was 4% from the measured density (root mean square) in 45 oxide glasses and dense films.", "g_per_cm3": 2.89}, "thermal_conductivity": {"method": "Calculated by the harmonic theory of Allen and Feldman, in r²SCAN+rVV10 without spin, by our plane-wave PAW DFT code. That relaxed the cell's atoms again at its volume, to 0.003 eV/Å, and found its force constants by perturbation theory, at 500 eV and Γ. They were interpolated to 4×4×4 wavevectors, with the long-ranged forces of the Born charges. A mode's diffusivity sums its couplings to the others by the heat flux, and we gave that sum's delta function a Gaussian's standard deviation of 1.7 meV, which is four spacings of the lower half of the modes. The modes have Bose–Einstein statistics, and the structure is frozen at every temperature. Anharmonicity, the long free paths of sound waves, any electrons' heat and a film's interfaces are left out.", "known_error": "It usually reads low, and it failed its check on films. For about 55 bulk oxide glasses at room temperature, it gave a median 0.8 of the measured value, and 0.65 to 1.1 for eight in ten. About a quarter of those were measured as diffusivities, which we multiplied by our own heat capacities. For 19 oxide and nitride films the median was 0.8 too, but that range was 0.5 to 1.6, and it predicted the changes between one laboratory's films no better than assuming none. In–Zn and In–Ga–Zn oxides read 0.45 to 0.75, and no oxide of Hf or Zr could be checked. Other temperatures are nearly unchecked, and the cold values can be much lower still, as Si₃N₄'s was at 100 K.", "cautions": ["Some of these results are doubtful; see the notes after them."], "at_300_k_w_per_m_k": 1.28, "along_x_y_and_z_at_300_k_w_per_m_k": [1.31, 1.24, 1.3], "by_temperature_w_per_m_k": {"100 K": 0.481, "150 K": 0.769, "200 K": 0.991, "250 K": 1.16, "300 K": 1.28, "400 K": 1.45, "500 K": 1.55, "600 K": 1.61}, "notes_on_the_results": {"cautions": ["In this cell, halving or doubling the Gaussian changes the value at 100 K by 17%."]}}, "dielectric_response": {"method": "Perturbation theory in r²SCAN+rVV10 by our DFT code, on a shifted 2×2×2 mesh, with the ions' part from the harmonic modes at Γ. One soft mode can dominate that part in a cell.", "known_error": "These weren't themselves checked against measurements. In 356 oxide cells both constants were a median 2% above those of a method in VASP, whose static constant erred by about 25% against measured oxides. That one was 1.6 to 1.8 times too high for five of nine films with much La or Zr, and only 0.4 to 0.6 of the four highest measured constants, those of Nb₂O₅, SrTa₂O₆, LaLuO₃ and a bismuth borate.", "electronic_dielectric_constant": 3.55, "static_dielectric_constant": 7.41, "mean_born_charges_e": {"Al": 2.8, "N": -2.33, "O": -1.97, "Si": 3.15}}, "run_times": ["r²SCAN+rVV10 relaxation, perturbation theory with a field and Allen–Feldman sums in our DFT code (102 atoms): 338 s on 16 vCPUs (AMD EPYC)."]}